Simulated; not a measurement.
{"formula": "Bi3In3Se8", "space_group": "R-3m", "property": "band gap", "method": {"name": "HSE06, without phonons or spin–orbit coupling, but for the values that name the coupling", "program": "dft", "known_error": "In our tests HSE06 closed several narrow gaps, of up to 0.3 eV, and an optical one of 0.75 eV. A zero can also be false where the real crystal has a lower symmetry."}, "notes": ["The calculation keeps the crystal's symmetry, so it could miss a gap that needs orbitals or charges to order, or atoms to pair."], "values": {"band_gap_eV": 0.0, "band_gap_with_spin_orbit_eV": 0.0}, "structure": {"cell": {"a": 8.531, "c": 19.951}, "sites": [["Bi", "9d", 0.5, 0, 0.5], ["In", "3a", 0, 0, 0], ["In", "6c", 0, 0, 0.3852], ["Se", "6c", 0, 0, 0.2491], ["Se", "18h", 0.1572, 0.8428, 0.0809]], "relaxed_in": "r²SCAN+rVV10", "starting_structure": "a calculated one from the Alexandria database"}, "ground_state": {"method": "r²SCAN+rVV10", "program": "dft", "energy_above_hull_meV_per_atom": 89, "band_gap_eV": 0.0, "band_gap_with_spin_orbit_eV": 0.0, "magnetic_order": "none"}, "notes_on_the_results": {"notes": ["When HSE06 is made self-consistent with spin–orbit coupling, there is still no gap.", "The remaining notes are on the crystal's structure and ground state.", "Spin–orbit coupling takes the ground state's density of states at the Fermi level from 0.21 to 0.29 per eV per atom."]}, "run_times": {"this_property": ["HSE06 single point with band energies (14 atoms, 50 k-points, bands at 4 k-points): 3.1 min on 16 vCPUs (Intel Xeon).", "r²SCAN+SOC single point with band energies (14 atoms, 4×4×4 k-mesh, with a search for the band edges over many further k-points): 20 s on 16 vCPUs (AMD EPYC).", "HSE06+SOC single point with band energies (14 atoms, 50 k-points, bands at 2 k-points): 24 min on 16 vCPUs (AMD EPYC).", "r²SCAN single point, 2 runs (14 atoms): 12 s (3×3×3 k-mesh) and 47 s (6×6×6 k-mesh) on 4 vCPUs.", "r²SCAN single point with band energies (14 atoms, 5×5×5 k-mesh, bands at 65 k-points): 15 s on 16 vCPUs (AMD EPYC).", "Together these used 7.4 vCPU-hours."]}}